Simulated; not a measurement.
{"formula": "BaSrSiO4", "space_group": "P2_12_12_1", "property": "spin–orbit splittings at the band edges", "method": {"name": "r²SCAN with spin–orbit coupling", "program": "dft", "known_error": "In our tests on 11 semiconductors with no atom heavier than tellurium, r²SCAN's split-off energies were typically 5% under the measured ones (in Carrier and Wei, arXiv:cond-mat/0403409), while its gaps are usually too narrow, and its spin splittings have had only one test against measurement (Sakano et al., arXiv:1205.3005)."}, "notes": ["The bands, and so the gap, were made self-consistent with spin–orbit coupling, with no atom moved.", "Coordinates of k are in the reciprocal axes of the conventional cell.", "The remaining notes are on the crystal's structure and ground state.", "The gap in r²SCAN is typically 20 to 30% too narrow, by our tests."], "values": {"r²SCAN_gap_without_the_coupling_eV": 5.72, "r²SCAN_gap_with_the_coupling_eV": 5.72, "valence_top_at": "near k = (0.08, 0, 0)", "conduction_bottom_at": "Γ", "valence_spin_splitting_meV": 4, "valence_spin_splitting_coefficient_α_eV_Å": "under 0.05", "conduction_spin_splitting_meV": 0, "conduction_spin_splitting_coefficient_α_eV_Å": "under 0.05"}, "structure": {"cell": {"a": 5.754, "b": 7.335, "c": 9.818}, "sites": [["Ba", "4a", 0.0119, 0.0877, 0.4147], ["Sr", "4a", 0.0152, 0.2508, 0.8031], ["Si", "4a", 0.0152, 0.5261, 0.419], ["O", "4a", 0.0072, 0.4335, 0.5717], ["O", "4a", 0.0622, 0.7434, 0.4304], ["O", "4a", 0.228, 0.9759, 0.1593], ["O", "4a", 0.2345, 0.4371, 0.3357]], "relaxed_in": "r²SCAN", "starting_structure": "a guess, made by putting other elements into another crystal's structure, and relaxing or resizing it with learned potentials"}, "ground_state": {"method": "r²SCAN", "program": "dft", "energy_above_hull_meV_per_atom": 0, "magnetic_order": "none"}, "notes_on_the_results": {"notes": ["Without the coupling, neither edge is a threefold level that lies clear of the other bands, so no split-off energy is given.", "Spins at the valence edge: the band's two branches lie 4.0 meV apart. The edge lies 0.091 Å⁻¹ from Γ, where time reversal makes them meet, and 3.4 meV higher than the band there. Near Γ they have no splitting that is linear in k, or one with a coefficient under 0.05 eV Å. The fit gives about 0.023, which is too small to be resolved here.", "Spins at the conduction edge: the band's two branches lie within 1 meV of each other. Near Γ they have no splitting that is linear in k, or one with a coefficient under 0.05 eV Å. The fit gives about 0.007, which is too small to be resolved here."]}, "run_times": {"this_property": ["r²SCAN+SOC single point with band energies (28 atoms, 24 k-points, with a search for the band edges over many further k-points): 2.5 min on 16 vCPUs (AMD EPYC)."]}}